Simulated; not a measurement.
{"formula": "LiBaVF6", "space_group": "C2", "property": "band gap", "method": {"name": "HSE06, without phonons or spin–orbit coupling", "program": "dft", "known_error": "In our tests on 44 magnetic insulators of 3d metals, HSE06 missed the measured gap, mostly an edge of absorption, by 0.7 eV on average, and was usually too wide."}, "notes": ["The least direct gap is taken within one spin.", "HSE06's band edges were sought on its k-mesh, at points where the ground state's bands lie at or near their edges, and where its own levels pointed to a narrower gap. So a place that symmetry doesn't fix is usually taken from those bands, and is only rough.", "Excitations within a partly filled d shell can absorb light far below this gap.", "Coordinates of k are in the reciprocal axes of the conventional cell.", "The remaining notes are on the crystal's structure and ground state.", "The crystal's structure is within 0.1 Å of space group P312.", "r²SCAN+U can choose the wrong magnetic order, or give one to a crystal that really has none.", "With a U, an order of the d orbitals can distort a crystal far more than it really does."], "caution": "The crystal's structure or ground state is in some doubt; see the notes after the results.", "values": {"band_gap_eV": 3.73, "gap_type": "indirect, but nearly direct", "valence_top_at": "zone-boundary point k = (0, 1, 0)", "conduction_bottom_at": "zone-boundary point k = (0.5, 0.5, −0.5)", "least_direct_gap_eV": 3.74, "least_direct_gap_at": "near k = (0.37, 0, −0.35)", "sizes_of_the_largest_moments_within_atomic_spheres_μB": {"V": 1.54}}, "structure": {"cell": {"a": 5.276, "b": 9.073, "c": 5.577, "beta": 90.47}, "sites": [["Li", "2a", 0, 0, 0], ["Ba", "2b", 0, 0.3321, 0.5], ["V", "2a", 0, 0.6653, 0], ["F", "4c", 0.1182, 0.8275, 0.2002], ["F", "4c", 0.1823, 0.5276, 0.2011], ["F", "4c", 0.1974, 0.1479, 0.1991]], "relaxed_in": "r²SCAN+U (U = 1 eV on V)", "starting_structure": "a calculated one from the Alexandria database"}, "ground_state": {"method": "r²SCAN+U", "program": "dft", "energy_above_hull_meV_per_atom": 23, "band_gap_eV": 1.92, "magnetic_order": "ferromagnetic", "kind_of_order_is_decided_in_this_method": false}, "notes_on_the_results": {"notes": ["Both edges belong to the majority spin.", "The remaining notes are on the crystal's structure and ground state.", "The crystal's relaxation began in space group P312 with 9 atoms in the primitive cell, and didn't keep that symmetry.", "The magnetic order is undecided, since the lowest states are too close to rank with confidence."]}, "run_times": {"this_property": ["HSE06 single point with band energies (9 atoms, 63 k-points, bands at 8 k-points, spin-polarised): 31 s on 16 vCPUs (AMD EPYC)."]}}